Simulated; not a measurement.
{"formula": "Ag3BiS3", "space_group": "P2_1/c", "property": "point defect", "of": {"defect": "S vacancy", "site": ["S", "4e", 0.4354, 0.6615, 0.6044]}, "method": {"name": "HSE06 supercell at one k-point, with the atoms held where r²SCAN left them after a search in PBEsol, and corrected for its size", "program": "VASP 6.6.1, with our DFT code for the band gap and the permittivities, and pydefect 0.10.1 for the correction", "known_error": "Seven anion vacancies' levels were 0.5 eV from measured ones on average."}, "notes": ["Only the nearest neighbours are listed, so longer bonds may be left out.", "The remaining notes are on the crystal's structure and ground state.", "r²SCAN puts Cu's and Ag's filled d levels too high, so such a compound's gap is typically 0.6 to 1.1 eV too narrow, and can close.", "With spin–orbit coupling a gap in r²SCAN is usually too narrow, so it needn't be nearer the real one than the gap without."], "caution": "Some of these results are doubtful; see the notes after them.", "structure": {"cell": {"a": 6.991, "b": 15.668, "c": 6.338, "beta": 115.56}, "sites": [["Ag", "4e", 0.0247, 0.2407, 0.3125], ["Ag", "4e", 0.0823, 0.5987, 0.5307], ["Ag", "4e", 0.4337, 0.1981, 0.2204], ["Bi", "4e", 0.3115, 0.0386, 0.6802], ["S", "4e", 0.031, 0.6342, 0.9365], ["S", "4e", 0.2858, 0.0585, 0.2614], ["S", "4e", 0.4354, 0.6615, 0.6044]], "relaxed_in": "r²SCAN", "starting_structure": "a guess, made by putting other elements into another crystal's structure, and relaxing or resizing it with learned potentials"}, "values": {"host_band_gap_eV": 1.88, "stable_charges": [2, 0, -2], "further_charges_may_be_stable": true, "transition_levels": [{"charges": "+2/0", "above_valence_band_eV": 0.63, "below_conduction_band_eV": 1.25}, {"charges": "0/-2", "above_valence_band_eV": 1.56, "below_conduction_band_eV": 0.32}]}, "ground_state": {"method": "r²SCAN", "program": "our DFT code", "energy_above_hull_meV_per_atom": 5, "magnetic_order": "none"}, "notes_on_the_results": {"notes": ["Charges from +2 to −2 were calculated, in a supercell of 84 atoms whose images lie 11.3 Å apart. There, at one mean-value k-point, away from Γ, VASP relaxed 15 defect structures with PBEsol, and then, with r²SCAN, the best at each charge that the defect held. A relaxation stops, often at its first step in the second functional, once it is predicted to gain under 4 meV more in the first or 8 meV in the second, and that gain is counted. One that runs out of steps may have up to 50 meV left. The size correction (after Kumagai and Oba) uses a static permittivity taken as 15.2 to 18.8 by axis. In our DFT code's perturbation theory with r²SCAN a polar vibration is too near zero in frequency to fix the permittivity, and that vibration is taken as real and very soft. Of three sites it is on the one that is lowest at a charge of +2, by 0.01 and 0.14 eV in PBEsol. Its other charges were started only there, and on another site its levels may differ.", "VASP then ran HSE06 on four of the defect's structures and on the perfect cell, with the atoms held. Those are the states that were stable in r²SCAN or might become so, and the hybrid hasn't tested any other charge. The valence-band top is the perfect cell's highest level, moved by r²SCAN's step from its k-point to the true top, and the gap of 1.9 eV is HSE06's by our DFT code. These values leave out spin–orbit coupling, which narrows the ground state's gap by 0.16 eV.", "As the Fermi level rises through the gap, the defect's charge goes from +2 to 0, then −2. (+2/0) lies 0.63 eV above the valence-band top and 1.25 eV below the conduction-band bottom. It takes more than one electron at once, and there the charge +1 lies at most 0.63 eV higher (which is what a free hole adds to the charge of 0), so the size of any negative U isn't known. (0/−2) lies 1.56 eV above the valence-band top and 0.32 eV below the conduction-band bottom. It takes more than one electron at once, but there the charge −1 lies 0.07 eV higher, so near that a negative U isn't shown.", "Counting from the valence-band top, the study from r²SCAN's energies, in the same gap, has (+2/0) at 0.64 eV; (0/−2) at 1.53 eV.", "At a charge of +2, its 3 nearest Ag (at first 2.46 to 2.65 Å away) move about 0.5 Å outwards, and its nearest Bi (at first 2.57 Å away) moves about 0.5 Å outwards. At a charge of 0, one Ag atom nearby moves 1.3 Å towards the site, and then has 3 S at 2.59 to 2.89 Å, 3 Ag at 2.79 to 3.02 Å and 1 Bi at 3.07 Å, while one other Ag atom moves 1.2 Å towards the site. At a charge of −2, one Ag atom nearby moves 1.6 Å towards the site, and then has 2 S at 2.60 to 2.74 Å, 3 Ag at 2.82 to 3.03 Å and 1 Bi at 2.94 Å, while one other Ag atom moves 1.5 Å.", "The remaining notes are on the crystal's structure and ground state.", "The ground state's band edges weren't searched for again with spin–orbit coupling, so its gap with that may be too wide."]}, "run_times": {"this_property": ["Our DFT code, r²SCAN single point (28 atoms, 16 k-points): 30 s on 4 vCPUs (Intel Xeon).", "Our DFT code, HSE06 single point with band energies (28 atoms, 20 k-points, bands at 4 k-points): 6.0 min on 32 vCPUs (Intel Xeon).", "Our DFT code, r²SCAN single point with band energies (28 atoms, 30 k-points, bands at 4 k-points): 18 s on 16 vCPUs (AMD EPYC).", "Our DFT code, r²SCAN DFPT Γ-point phonons, permittivity and Born charges with their ground state (28 atoms, 24 k-points, further k-points of its own for the field's response): 16 min on 16 vCPUs (Intel Xeon).", "Our DFT code, r²SCAN DFPT Γ-point phonons with their ground state (28 atoms, 96 k-points): 11 min on 16 vCPUs (Intel Xeon).", "pydefect, finite-size charge corrections, 18 runs: 2 to 3 s each on 4 vCPUs, summing to 40 s.", "Its runs, timed or not, include those on the perfect crystal, and the semilocal search for the defect's structures."]}}